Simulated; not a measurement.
{"formula": "V5Si", "space_group": "Cmmm", "property": "orbital make-up of the electronic states", "method": {"name": "r²SCAN, with Löwdin's projections of the states", "program": "our DFT code", "known_error": "In our tests on 61 crystals, our DFT code and VASP agreed within 0.05 eV on a centre and 1 point on a share nine times in ten, but another choice of orbitals often changes a share by 10 to 60% of itself, and typically moves a centre by 0.1 eV, or by 0.3 for an early metal's d and 0.7 for a metal's p."}, "notes": ["Our DFT code projects the states on free atoms' orbitals, made orthogonal by Löwdin's method, and our own script averages over energy, so counts and shares are approximate.", "A shell's centre is the mean energy of the middle 80% of its filled states, over all its element's atoms, and its marks are the means around their 10% and 90% points. Its count includes its share of the bonds, so a formally empty shell has one too.", "Energies are from the Fermi level, and states are counted down to −17 eV. A shell may have gaps between its marks, so its centre is a mean and needn't be a level. Weight in a distant band can pull a mark far out, and the centre too.", "Densities of states are of both spins, and are converged to about 5%, except beside narrow peaks and in dips. Those at the Fermi level are averaged over about 0.1 eV, so beside a steep edge they take in its tail.", "The rest of the states lies in shells that aren't named, such as most elements' outer s, or in no orbital, as between the atoms. Most metals' empty p shells aren't projected on, so their neighbours' counts and shares take in part of that weight."], "caution": "The crystal's structure or ground state is in some doubt; see the notes after the results.", "structure": {"cell": {"a": 4.222, "b": 8.736, "c": 4.247}, "sites": [["V", "2a", 0, 0, 0], ["V", "4i", 0, 0.3309, 0], ["V", "4j", 0, 0.1719, 0.5], ["Si", "2c", 0.5, 0, 0.5]], "relaxed_in": "r²SCAN", "starting_structure": "a calculated one from the Alexandria database"}, "values": {"filled_shells": {"V 3d": {"electrons_per_atom": 4.0, "centre_eV": -1.48, "lower_mark_eV": -3.5, "upper_mark_eV": -0.3}, "Si 3p": {"electrons_per_atom": 3.2, "centre_eV": -3.7, "lower_mark_eV": -5.2, "upper_mark_eV": -1.3}}, "states_at_the_fermi_level_per_eV_per_atom": 0.91, "mean_states_per_eV_per_atom_in_ranges_from_the_fermi_level": {"−1.5 to 0 eV": 1.42, "−0.3 to 0 eV": 1.02, "0 to 0.3 eV": 0.94, "0 to 1.5 eV": 0.73}, "shares_at_the_fermi_level_percent": {"V 3d": 87, "Si 3p": 2, "the rest": 11}, "states_at_the_fermi_level_per_eV_per_atom_of_its_element": {"V 3d": 0.95, "Si 3p": 0.11}}, "ground_state": {"method": "r²SCAN", "program": "our DFT code", "energy_above_hull_meV_per_atom": 103, "magnetic_order": "none"}, "notes_on_the_results": {"notes": ["Within 1.5 eV of the Fermi level the density of states, per eV and atom and averaged over about 0.1 eV, is highest (1.69) at −0.45 eV. It stays above half of that from −1.53 to +0.78 eV, which reaches beyond those 1.5 eV. Within 1.5 eV of the Fermi level it is lowest (0.34) at +1.05 eV.", "The remaining notes are on the crystal's structure and ground state.", "Another structure of this formula, one from Alexandria in space group Cmmm too but with its atoms arranged differently, lies 33 meV per atom below the crystal."]}, "run_times": {"this_property": ["Our DFT code, r²SCAN single point with density of states (6 atoms, 9×9×9 k-mesh, 4,624-point k-mesh for the density of states): 17 s on 16 vCPUs (AMD EPYC)."]}}